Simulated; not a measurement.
{"formula": "Ba2Sn", "space_group": "Pnma", "property": "point defect", "of": {"defect": "Sb on Sn's site"}, "method": {"name": "r²SCAN supercell at one k-point, searched from several starting structures in PBEsol, corrected for its size, and set against HSE06's band edges", "program": "VASP 6.6.1, with our DFT code for the band edges and the permittivity, and pydefect 0.10.1 for the correction"}, "notes": ["Only the nearest neighbours are listed, so longer bonds may be left out."], "caution": "Some of these results are doubtful; see the notes after them.", "structure": {"cell": {"a": 8.816, "b": 5.672, "c": 10.656}, "sites": [["Ba", "4c", 0.0202, 0.25, 0.178], ["Ba", "4c", 0.1533, 0.25, 0.5795], ["Sn", "4c", 0.2491, 0.25, 0.8975]], "relaxed_in": "r²SCAN", "starting_structure": "a calculated one from the Materials Project"}, "values": {"host_band_gap_eV": 0.36, "stable_charges": [1, 0], "further_charges_may_be_stable": true, "transition_levels": [{"charges": "+1/0", "above_valence_band_eV": 0.36, "below_conduction_band_eV": 0.01, "kind": "shallow donor"}], "formation_energy_with_fermi_level_at_valence_band_top_eV": {"+1": -0.27, "0": 0.09}, "formation_energy_with_fermi_level_in_mid_gap_eV": -0.08, "growth_for_these_energies": {"favours_the_defect": "most", "chemical_potentials_from_elements_at_0_K_eV": {"Sb": -3.35, "Sn": -2.31}, "in_equilibrium_with": ["elemental Ba", "solid Ba₅Sb₃ from the Materials Project"]}}, "ground_state": {"method": "r²SCAN", "program": "our DFT code", "energy_above_hull_meV_per_atom": 0, "magnetic_order": "none"}, "notes_on_the_results": {"notes": ["Charges from +1 to −1 were calculated, in a supercell of 48 atoms whose images lie 13.8 Å apart. There, at one mean-value k-point, away from Γ, VASP relaxed ten defect structures with PBEsol, and then, with r²SCAN, the best at each charge that the defect held. A relaxation stops, often at its first step in the second functional, once it is predicted to gain under 4 meV more in the first or 8 meV in the second, and that gain is counted. One that runs out of steps may have up to 50 meV left. The size correction (after Kumagai and Oba) uses a static permittivity of 23 to 30 by axis, from our DFT code's perturbation theory with r²SCAN. That functional gives this crystal a direct gap of only 0.25 eV, so the permittivity is a rough one, from a coarse k-mesh that avoids the points of high symmetry.", "Aligned by the mean electrostatic potential, HSE06's valence-band top lies 0.15 eV below r²SCAN's, and its conduction-band bottom 0.01 eV below r²SCAN's, whose gap is 0.22 eV with the supercell's settings. These values leave out spin–orbit coupling, which hardly changes the ground state's gap. Unless it is said below, a deep level stays put while those edges move, so its depth changes by that edge's shift.", "The level (+1/0) is shallow: no deeper state of its electron was found by a search that began in PBEsol, and a hydrogen-like model with a calculated band mass of 0.27 free-electron masses binds it by under 0.01 eV.", "At a charge of +1, it has 9 Ba at 3.50 to 4.23 Å, where Sn had 9 Ba at 3.49 to 4.20 Å.", "At a charge of −1 the extra electrons spread widely from each of the search's usual starting structures that settled in PBEsol, whose conduction band lies too low. So four distorted starting structures were relaxed again at a k-point where that band lies 0.12 eV higher. None gave a settled structure with those electrons localised in the gap. A DX centre isn't ruled out.", "With the Fermi level less than 0.27 eV above the valence-band top its energy is below zero, so it would form until it had pushed the Fermi level back.", "The remaining notes are on the crystal's structure and ground state.", "In r²SCAN, a gap as narrow as this crystal's is often half the real one, or less."], "on_the_method": {"known_error": "Twenty donors' levels were 0.15 eV from measured ones on average, but the seven deeper than 0.1 eV were 0.4 off and the worst 1.4; formation energies were 0.5 eV off for Schottky and Frenkel pairs, nearly all in halides, and a like calculation of neutral oxygen vacancies was 0.8 eV off."}}, "run_times": {"this_property": ["Our DFT code, r²SCAN single point, 2 runs (12 atoms): 11 s (24 k-points) and 22 s (90 k-points) on 4 vCPUs (AMD EPYC).", "Our DFT code, HSE06 single point with band energies, 2 runs (12 atoms, 45 k-points): 2.4 min (bands at 3 k-points) and 3.1 min (bands at 7 k-points) on 32 vCPUs (AMD EPYC).", "Our DFT code, r²SCAN single point with band energies (12 atoms, 54 k-points, bands at 4 k-points): 16 s on 4 vCPUs (AMD EPYC).", "Our DFT code, r²SCAN DFPT permittivity and Born charges with their ground state (12 atoms, 16 k-points): 3.3 min on 16 vCPUs (AMD EPYC).", "Our DFT code, r²SCAN DFPT Γ-point phonons with their ground state (12 atoms, 16 k-points): 5.2 min on 16 vCPUs (AMD EPYC).", "pydefect, finite-size charge corrections, 9 runs: 2 s each on 4 vCPUs (Intel Xeon), summing to 18 s.", "Its runs, timed or not, include those on the perfect crystal, and any on an element, but not those behind its hull of competing phases."]}}